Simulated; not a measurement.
{"formula": "Rh2Zn6Ga", "space_group": "C2/m", "property": "electric field gradients and quadrupole couplings", "method": {"name": "r²SCAN", "program": "dft", "known_error": "In our tests on 74 crystals, 83 quadrupole couplings of various elements lay typically 10% from the measured ones, and within 25% four times in five, though small ones can be far off."}, "notes": ["The gradients are for atoms at rest. Vzz is the tensor's principal value of largest size. A coupling is the size of eQVzz/h, for the isotope's tabulated quadrupole moment Q (Stone, IAEA, INDC(NDS)-0833, 2021). A site's number counts its element's sites in the structure's order."], "caution": "Some of these results are doubtful; see the notes after them.", "structure": {"cell": {"a": 11.933, "b": 3.726, "c": 5.909, "beta": 109.67}, "sites": [["Rh", "4i", 0.4476, 0, 0.7002], ["Zn", "4i", 0.1053, 0, 0.648], ["Zn", "4i", 0.2279, 0, 0.3423], ["Zn", "4i", 0.3275, 0, 0.0017], ["Ga", "2a", 0, 0, 0]], "relaxed_in": "r²SCAN", "starting_structure": "a calculated one from the Alexandria database"}, "values": {"sites": {"Rh": {"Vzz_1e21_V_per_m2": 3.79, "asymmetry": 0.97}, "Zn1": {"Vzz_1e21_V_per_m2": -1.71, "asymmetry": 0.69, "isotope": "67Zn", "quadrupole_coupling_size_MHz": 5.03, "highest_NQR_line_MHz": 1.4}, "Zn2": {"Vzz_1e21_V_per_m2": -2.64, "asymmetry": 0.77, "isotope": "67Zn", "quadrupole_coupling_size_MHz": 7.8, "highest_NQR_line_MHz": 2.14}, "Zn3": {"Vzz_1e21_V_per_m2": -3.48, "asymmetry": 0.77, "isotope": "67Zn", "quadrupole_coupling_size_MHz": 10.3, "highest_NQR_line_MHz": 2.82}, "Ga": {"Vzz_1e21_V_per_m2": 11.1, "asymmetry": 0.46, "Vzz_axis": "along a", "isotope": "69Ga", "quadrupole_coupling_size_MHz": 45.9, "highest_NQR_line_MHz": 23.7}}}, "ground_state": {"method": "r²SCAN", "program": "dft", "energy_above_hull_meV_per_atom": 51, "magnetic_order": "none"}, "notes_on_the_results": {"notes": ["By Löwdin's projections, Ga's p orbital along the axis of Vzz holds 0.96 electrons, and the two across it 0.96 each on average. These counts move charge from anions to cations, so they compare only between sites with like neighbours, and to about 0.03 electron. In our tests an imbalance of under 0.2 electron followed the gradient poorly.", "At Rh, Zn1, Zn2 and Zn3, a coarser mesh of k-points may change the gradient by up to a quarter, or by 0.04 × 10²¹ V/m² where it is small.", "Where the asymmetry is near 1, Vzz's sign and axis say little."]}, "run_times": {"this_property": ["r²SCAN single point with electric field gradients, 2 runs (9 atoms): 27 s (1,620 k-points) and 45 s (3,430 k-points) on 16 vCPUs (AMD EPYC).", "r²SCAN single point (9 atoms, 784 k-points): 19 s on 16 vCPUs (AMD EPYC).", "Together these used 24 vCPU-minutes."]}}